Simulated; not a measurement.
{"formula": "Ca5(PO4)3F", "space_group": "P6_3/m", "property": "the elastic constants, and the bulk, shear and Young's moduli, in a hybrid", "method": {"name": "small strains in a hybrid, starting from the crystal as relaxed in PBE0", "program": "dft", "run_in": "PBE0", "as_run": ["The DFT code strained the relaxed crystal in PBE0. Its stresses are corrected for a coarse k-mesh by runs of r²SCAN."], "in_general": "The crystal is strained slightly along each independent direction, in the hybrid that relaxed it and its own magnetic order. Each cell's atoms are relaxed on a coarse k-mesh, and r²SCAN's change of stress on a fine one corrects for that, except in a magnetic or correlated insulator, or where a strain nearly closes r²SCAN's gap. The moduli are Hill's means at 0 K. The DFT code relaxes the crystal and each strained cell's atoms, and gives the stresses. Our own scripts combine them and fit the constants."}, "notes": ["The DFT code strained the relaxed crystal in PBE0. Its stresses are corrected for a coarse k-mesh by runs of r²SCAN."], "structure": {"cell": {"a": 9.411, "c": 6.866}, "sites": [["Ca", "4f", "1/3", "2/3", 0.0014], ["Ca", "6h", 0.0021, 0.2465, 0.25], ["P", "6h", 0.3987, 0.3692, 0.25], ["O", "6h", 0.1566, 0.6708, 0.25], ["O", "6h", 0.5345, 0.1226, 0.25], ["O", "12i", 0.084, 0.3412, 0.57], ["F", "2a", 0, 0, 0.25]], "relaxed_in": "PBE0", "starting_structure": "a measured one from the Crystallography Open Database"}, "values": {"bulk_modulus_in_GPa": 88, "shear_modulus_in_GPa": 42, "Young's_modulus_in_GPa": 109}, "notes_on_the_results": {"notes": ["Elastic constants in GPa (atoms relaxed under strains of about 1%, x along a and y in the plane of a and b): C₁₁ = 140, C₁₂ = 40.9, C₁₃ = 66.0, C₃₃ = 182, C₄₄ = 34.6.", "A polycrystal, by Hill's mean: bulk modulus 88.0 GPa, shear modulus 42.2 GPa, Young's modulus 109 GPa, Poisson's ratio 0.29.", "Held at the hybrid's lattice and not its own, and with its atoms relaxed, r²SCAN gives a bulk modulus of 89.7 GPa and a shear modulus of 44.1 GPa."]}, "run_times": {"this_calculation": ["r²SCAN relaxation in a fixed cell for the elastic constants, 5 runs (42 atoms, 45 k-points): from 21 s (5 steps) to 90 s (6 steps) on 16 vCPUs, summing to 3.8 min.", "PBE0 relaxation in a fixed cell for the elastic constants, 4 runs (42 atoms, 2×2×2 k-mesh): from 23 s (3 steps) to 57 s (4 steps) on 16 vCPUs, summing to 2.5 min.", "r²SCAN single point for the elastic constants, 6 runs (42 atoms): from 11 s (2×2×2 k-mesh) to 18 s (45 k-points) on 4 vCPUs (AMD EPYC), summing to 89 s.", "r²SCAN single point for the elastic constants, 2 runs (42 atoms, 45 k-points): 10 to 17 s each on 16 vCPUs (AMD EPYC).", "Together these used 1.9 vCPU-hours."]}}